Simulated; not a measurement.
{"step": "CH3CCHC* → CH2CCHC* + H*", "face": "θ-CuAl₂(001)", "about": "Part of a network of reactions for the thermal atomic layer deposition of CuAl2 on itself. The slab was cut from the crystal at rev-vdW-DF2's lattice (a = 6.044, c = 4.870 Å), and is 7.1 Å thick, with its lowest 55% of atoms held and Al outermost. In rev-vdW-DF2 it had the lowest surface energy of 29 endings of 9 low-index faces that aren't polar, each in its smallest cell, at chemical potentials midway between those of the film's equilibria with its two neighbouring solids. In rev-vdW-DF2's tests of this slab with Cl, CO and an adatom, a finer k-mesh than the energies' moved an energy of adsorption by up to 0.07 eV (5.8%), a wider cell (where the site was the same) by 0.02 eV (1.8%), and more held layers by 0.10 eV (8.0%), where the percentages are of those energies' mean size. The film is taken to be this form of the crystal, though it may grow in another, or be amorphous.", "method": "Plane-wave PAW DFT in our DFT code. rev-vdW-DF2 made the structures and vibrations, from starts that learned potentials proposed, and r²SCAN+rVV10, optB88-vdW and RPBE are single points on those structures. optB88-vdW is close kin to rev-vdW-DF2, so their agreement shows little, and RPBE has no dispersion, so it binds large fragments too weakly. A star marks what is adsorbed. Each fragment is alone in its cell on a clean face, where a film that grows is crowded and rough. Energies are electronic, with no zero-point energy unless they say so. The slab is Al64Cu24, with its lowest 48 atoms held, in a cell of 1.46 nm² by 25 Å, with a dipole correction. Its k-mesh is 3×3 for structures and 3×3 for energies, which are extrapolated from a Gaussian smearing of 0.2 eV. Each energy had a search for lower electronic states. rev-vdW-DF2's also tested for a magnet, and the other methods have spin only where it found one. Wavenumbers are with the slab held still, so by the reduced mass the stretch of a bond to one of its atoms is too low, by up to about half where that atom is much the lighter. Reactants and products are each at their lowest found, and apart, from runs that aren't among those timed here. Atoms count as bonded within 1.22 times the sum of their covalent radii plus 0.1 Å, and hollows of different stacking aren't told apart.", "search": "The learned potential PET-MAD began 18 scans and 40 guesses with the bonds half made, and refined the lowest, which it also tried at 24 other places. Another learned potential climbed from 32 copies of the lowest tops. DFT tried 2 of the lowest paths, and a lower one may exist. Moves between sites and conformers are taken to be faster than the step. One calculator jumped between all these structures, which is the likely cause of any warning on its trajectory's energy.", "known_errors": ["Against 15 barriers of small molecules on Ru, Rh, Ir and NiAl, derived from measurements (three are those of functionals that match molecular beams, one of them RPBE), the mean absolute error was 0.41 eV (46% of the mean size) in rev-vdW-DF2, 0.50 (55%) in r²SCAN+rVV10, 0.35 (39%) in optB88-vdW and 0.16 (18%) in RPBE. On average rev-vdW-DF2 put the 7 from the gas 0.56 eV (77%) too low, the 5 splittings on the surface 0.29 eV (31%) too low and the 3 recombinations 0.28 eV (22%) too high. In rev-vdW-DF2, 29 differences between them of over 0.2 eV (0.87 on average) were 58% off, and 86% had the right sign. So rev-vdW-DF2 missed our pass mark (0.2 eV and 25%, with differences under 50% off and 85% right in sign). RPBE met it. Trends between faces are barely tested. No measured case had a halogen, a precursor or a large ligand, or was on Mo or a silicide.", "A random 162 steps were searched again on PET-MAD alone, about three times as hard and from another seed. In rev-vdW-DF2 its top was over 0.1 eV lower (about 14% of a typical barrier) in 24, and that much higher in 11. Only 10 of the lower ones were converged saddles that lead to the products, and those were at most 0.5 eV lower.", "As a test of the program alone, VASP made r²SCAN+rVV10 single points on the same structures for 1099 steps of smaller fragments without spin. Its barriers differed from our DFT code's by a mean 0.004 eV (0.6% of their mean size), and by at most 0.03."], "outcome": "The top is a saddle that was converged on DFT's forces, with a negative curvature along its mode. DFT relaxations from its two sides gave the structures before and after it. Those could stop at 0.05 eV/Å, so either may be a shelf and no true minimum.", "top_above_the_reactants_eV": {"rev-vdW-DF2": 1.01, "r²SCAN+rVV10": 1.08, "optB88-vdW": 1.02, "RPBE": 1.19, "range": "0.18 eV, 17% of their mean size (0.07 eV without RPBE)"}, "reaction_energy_eV": {"rev-vdW-DF2": 0.55, "r²SCAN+rVV10": 0.48, "optB88-vdW": 0.57, "RPBE": 0.83, "range": "0.35 eV, 58% of their mean size (0.09 eV without RPBE)", "signs": "agree"}, "rates": {"about": "By transition-state theory, at kT/h over the highest in free energy of the top and the two sides, with no tunnelling, diffusion or count of equivalent paths. Where two fragments meet, a constant is per site, and is to be multiplied by both coverages. The adsorbate's atoms vibrate harmonically on a rigid slab, with imaginary modes and those under 50 cm⁻¹ raised to that, which understates the entropy of what is loosely bound.", "°C": [200, 300, 400], "forward": {"rev-vdW-DF2_zero_point_change_to_the_top_eV": -0.17, "rev-vdW-DF2_prefactor_over_the_top_at_300_°C_per_s": "1.1e+12", "log10_rate_constant_per_s": {"rev-vdW-DF2": [3.1, 4.7, 5.8], "r²SCAN+rVV10": [2.3, 4.0, 5.3], "optB88-vdW": [3.0, 4.6, 5.7], "RPBE": [1.2, 3.1, 4.5], "range": [1.9, 1.6, 1.3], "range_without_RPBE": [0.8, 0.7, 0.5]}}, "backward": {"rev-vdW-DF2_zero_point_change_to_the_top_eV": -0.01, "rev-vdW-DF2_prefactor_over_the_top_at_300_°C_per_s": "6.6e+12", "log10_rate_constant_per_s": {"rev-vdW-DF2": [8.0, 8.8, 9.4], "r²SCAN+rVV10": [6.5, 7.6, 8.4], "optB88-vdW": [8.1, 8.9, 9.5], "RPBE": [9.1, 9.7, 10.2], "range": [2.6, 2.1, 1.8], "range_without_RPBE": [1.6, 1.3, 1.1]}}}, "in_rev-vdW-DF2": {"apart": {"CH3CCHC*": "C to 3 Al; C to 1 Al", "CH2CCHC*": "C to 3 Al and 1 Cu; C to 1 Al (×2); C to 2 Al", "H*": "H to 1 Al"}, "along_the_path": {"before": {"eV_against_the_top_on_the_structures_mesh": -0.99, "parting_C5–H6_Å": 1.11, "bonded": "C to 3 Al; C to 1 Al (×2)"}, "top": {"eV_against_the_top_on_the_structures_mesh": 0.0, "parting_C5–H6_Å": 1.77, "bonded": "C to 3 Al; C to 1 Al (×2); H to 1 Al"}, "after": {"eV_against_the_top_on_the_structures_mesh": -0.38, "parting_C5–H6_Å": 4.01, "bonded": "C to 3 Al; C to 1 Al (×2); H to 1 Al"}}, "at_the_top": {"bonds_to_the_slab_Å": {"C1–Al(s)": [2.0, 2.01, 2.08], "C2–Al(s)": [2.28], "C4–Al(s)": [2.04], "H6–Al(s)": [1.73]}, "own_bonds_Å": {"C1–C2": 1.42, "C2–H3": 1.11, "C2–C4": 1.45, "C4–C5": 1.4, "C5–H7": 1.09, "C5–H8": 1.1}, "bader_charge_e": -3.11, "bader_charges_e": {"C1": -1.75, "C2": -0.19, "H3": 0.02, "C4": -0.67, "C5": -0.06, "H6": -0.51, "H7": 0.02, "H8": 0.03}, "work_function_eV": {"clean": 4.06, "with_it": 4.08}, "largest_move_of_a_slab_atom_Å": 0.63, "wavenumbers_cm-1": "716i 191 200 263 291 373 415 448 496 499 661 798 859 876 951 1149 1183 1217 1299 1369 1459 2908 2992 3076", "structure_Å": "C1 0.00 0.00 1.25; C2 0.06 1.09 2.16; H3 -0.69 1.15 2.97; C4 0.97 2.20 2.04; C5 0.68 3.34 2.81; H6 -0.50 4.31 1.91; H7 1.37 4.18 2.85; H8 -0.03 3.28 3.64; Al(s) 1.46 -0.53 -0.01; Al(s) -1.29 -1.29 0.42; Al(s) -0.62 1.57 0.04; Al(s) 2.27 2.38 0.48; Al(s) -1.30 4.58 0.39"}}, "doubts": ["Some of these results are doubtful; see the notes after them."], "notes_on_the_results": {"doubts": ["CH3CCHC* moves an atom of the slab by 0.76 Å, so it doesn't simply lie on the face as that was cut.", "CH2CCHC* moves an atom of the slab by 0.8 Å, so it doesn't simply lie on the face as that was cut."]}, "run_times": ["a search for a fragment's poses with the learned potential PET-MAD (96 atoms): 514 s on 16 vCPUs (AMD EPYC).", "a search for a step's saddles with the learned potential PET-MAD (96 atoms): 1,044 s on 16 vCPUs (AMD EPYC).", "rev-vdW-DF2 search for a saddle and its ends in our DFT code, with the learned potential PET-MAD choosing the steps, 2 runs (96 atoms): 530 to 615 s each on 16 vCPUs (AMD EPYC).", "rev-vdW-DF2 relaxation of a slab in our DFT code (88 atoms): 45 s on 16 vCPUs (AMD EPYC).", "rev-vdW-DF2 single point on a slab in our DFT code, with a search for lower electronic states, 3 runs (88 to 96 atoms): 29 to 243 s each on 16 vCPUs (AMD EPYC).", "r²SCAN+rVV10 single point on a slab in our DFT code, with a search for lower electronic states, 2 runs (88 to 96 atoms): 112 to 163 s each on 16 vCPUs (AMD EPYC).", "optB88-vdW single point on a slab in our DFT code, with a search for lower electronic states, 2 runs (88 to 96 atoms): 32 to 58 s each on 16 vCPUs (AMD EPYC).", "RPBE single point on a slab in our DFT code, with a search for lower electronic states, 2 runs (88 to 96 atoms): 34 to 36 s each on 16 vCPUs (AMD EPYC).", "searches for saddles and their ends with a learned potential, and not DFT (96 atoms): 24 s on one shared H100.", "rev-vdW-DF2 force constants of an adsorbate by finite differences in our DFT code, 2 runs (96 atoms): 544 to 775 s each on 16 vCPUs (AMD EPYC)."]}